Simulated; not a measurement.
{"formula": "BaYSe2F", "space_group": "P4/mmm", "property": "lattice thermal conductivity", "of": {"temperature_K": 300}, "method": {"name": "the phonons' Boltzmann equation with three-phonon, four-phonon and isotope scattering, and wave-like tunnelling between branches, on forces from r²SCAN+rVV10", "program": "The DFT code, phono3py 4.13 and FourPhonon 1.3, with our own scripts for the force constants", "known_error": "In our tests near 300 K, some in PBEsol, crystals that were too anharmonic for this method or had imaginary modes came out at 0.3 to 4 times the measured value."}, "notes": ["The crystal is taken as perfectly ordered, and any mixing of its elements on one kind of site, as in a solid solution, would usually lower the conductivity, and greatly if their masses differ widely.", "Wavevectors q are in the reciprocal axes of the conventional cell.", "The remaining notes are on the crystal's structure and ground state.", "The gap in r²SCAN+rVV10 is typically 20 to 30% too narrow, by our tests."], "caution": "Some of these results are doubtful; see the notes after them.", "values": {"conductivity_W_per_m_K": null}, "structure": {"cell": {"a": 5.564, "c": 4.335}, "sites": [["Ba", "1a", 0, 0, 0], ["Y", "1d", 0.5, 0.5, 0.5], ["Se", "2e", 0, 0.5, 0.5], ["F", "1c", 0.5, 0.5, 0]], "relaxed_in": "r²SCAN+rVV10", "starting_structure": "a calculated one from the Alexandria database"}, "ground_state": {"method": "r²SCAN+rVV10", "program": "dft", "energy_above_hull_meV_per_atom": 53, "magnetic_order": "none"}, "notes_on_the_results": {"notes": ["The conductivity isn't settled, since at 300 K the calculated widths of its phonons are on average 10.0% of their frequencies, and we trust this perturbation theory only up to 8%. Without four-phonon scattering, whose calculated rates are unsure once they are so high, the mean width would be 6.6%. The fitted force constants give no imaginary phonon.", "The solution itself came to 1.45 W/(m K), as a mean over directions. That and the figures below may be far off, and count as no values. In our tests, crystals that were too anharmonic mostly came out at 0.4 to 0.9 times their measured conductivities, but CuI at 4 times. The force constants were fitted to the forces in 102 randomly displaced supercells, with Born charges found by perturbation theory with r²SCAN.", "By direction, the solution came to 1.46 W/(m K) in the plane of a and b, and 1.42 along c.", "The heat capacity is 1.46 MJ/(m³ K). In displacements as large as classical thermal motion's, the cubic forces are 18% of the harmonic ones. The strongest bonds set that figure, which says little of a loosely held atom. Over all the modes, most of which carry little heat, the phonons' widths are on average 10.0% of their frequencies, and would be 6.6% without four-phonon scattering. Four-phonon collisions make 25% of the scattering of those that carry the heat.", "Half of the heat is carried by phonons below 118 cm⁻¹, and nine tenths below 228, in a spectrum that reaches 524 and whose widest gap runs from 274 to 442. Half is carried by free paths of over 2.0 nm, in modes that hold 11% of the heat capacity. Half is carried by phonons that are faster than 2.7 km/s, and half by those that live longer than 0.82 ps. These medians follow whichever modes still carry the heat, so more scattering can raise them.", "By frequency, in steps of 25 cm⁻¹ from zero, the shares of the heat are 8, 16, 10, 11, 10, 8, 11, 9, 6 and 8%, with 4% above 250. By branch, counted from the lowest at each wavevector, the first 6 carry 6, 13, 8, 3, 2 and 3%, and the other 9 together 65%.", "These are the 8 modes with the largest shares of the heat on this mesh of 2,535 wavevectors, each with its number of equivalent wavevectors, its frequency, speed and lifetime, and their joint share: branch 2 at q = (1/13, 0, 0), ×4, 11 cm⁻¹, 2.4 km/s, 42 ps, 1.8%; branch 3 at q = (1/13, 0, 0), ×4, 23 cm⁻¹, 4.5 km/s, 9.8 ps, 1.4%; branch 2 at q = (1/13, 0, 1/15), ×8, 23 cm⁻¹, 3.2 km/s, 9.7 ps, 1.3%; branch 2 at q = (1/13, 1/13, 1/15), ×8, 26 cm⁻¹, 2.9 km/s, 11 ps, 1.0%; branch 2 at q = (2/13, 1/13, 1/15), ×16, 31 cm⁻¹, 2.9 km/s, 4.7 ps, 0.8%; branch 3 at q = (1/13, 0, 1/15), ×8, 29 cm⁻¹, 3.8 km/s, 3.6 ps, 0.7%; branch 1 at q = (1/13, 0, 1/15), ×8, 16 cm⁻¹, 2.2 km/s, 10 ps, 0.7%; branch 3 at q = (1/13, 1/13, 0), ×4, 30 cm⁻¹, 4.3 km/s, 5.6 ps, 0.7%. The modes nearest Γ also stand for the longer waves that the mesh misses, so their shares, and those of the lowest frequencies, depend on the mesh. The four-phonon rates are sampled at random, so the lifetime and share of a mode that is scattered mostly that way can be far off.", "It would be 38% higher without four-phonon scattering, 1% higher with one isotope of each element, and 2% lower by relaxation times, which treat every collision as resisting the flow. Tunnelling between modes gives 17% of it, or 0.24 W/(m K), which is left out of the shares of the heat above. Our own correction for the longest sound waves, which phono3py's mesh samples poorly, gives 3% of the conductivity. In grains of 100 nm, whose walls scatter every phonon, it is 1.38 W/(m K), or 95% as much. That includes 0.24 W/(m K) of tunnelling, which was calculated again with the walls' scattering added to the modes' widths. Of the heat in those grains, tunnelling aside, half is carried below 124 cm⁻¹ and nine tenths below 229, and the lowest three branches carry 25%. Tunnelling isn't calculated again for the mean values without four-phonon scattering and with one isotope of each element, but is held at 0.24 W/(m K).", "By the fitted force constants, the lowest optical mode at Γ is 46 cm⁻¹, moving the atoms mostly perpendicular to c, with 47% of its kinetic energy on Ba, 31% on F and 12% on Se; and the lowest mode of the waves that double the cell, at A, is 10 cm⁻¹, with 41% of its kinetic energy on Ba, 38% on Se and 21% on F. Under 40 cm⁻¹ the fit can be off by tens of cm⁻¹, and can hide a weak instability. A mode can be low because its atoms are heavy, so these shares needn't show which atom is held most loosely.", "At 300 K its phonons are strongly damped. Heat then also shifts their frequencies, which is left out, and can change the value by a third or more.", "A separate calculation of its harmonic spectrum, by frozen waves, found no imaginary mode at its own wavevectors."]}, "run_times": {"this_property": ["Drawing of randomly displaced supercells: 1 s on 4 vCPUs (AMD EPYC).", "r²SCAN+rVV10 single point, 74 runs: from 5 s (20 atoms, 18 k-points) to 37 s (30 atoms, 12 k-points) on 16 vCPUs (Intel Xeon), summing to 18 min.", "r²SCAN+rVV10 single point, 32 runs: from 14 s (20 atoms, 2×2×2 k-mesh) to 60 s (25 atoms, 9 k-points) on 4 vCPUs (Intel Xeon), summing to 15 min.", "r²SCAN DFPT permittivity and Born charges with their ground state (5 atoms, 108 k-points, further k-points of its own for the field's response): 27 s on 4 vCPUs (Intel Xeon).", "phono3py and FourPhonon, phonon Boltzmann transport with three-phonon scattering and randomly sampled four-phonon processes, after a fit of force constants to given forces (5 atoms, 2,535 three-phonon q-points): 4.5 min on 16 vCPUs (AMD EPYC).", "Together these used 7.0 vCPU-hours."]}}